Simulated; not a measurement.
{"fragment": "NH2", "formula": "H2N", "covered_by": "(CH3)3CN*, 5 in the cell, or 3.0 a nm²", "face": "Mo(321)", "about": "Part of a network of reactions for the thermal atomic layer deposition of Mo on itself. The slab was cut from the crystal at rev-vdW-DF2's lattice (a = 3.149 Å), and is 8.2 Å thick, with its lowest 45% of atoms held. It has narrow (110) terraces, between close-packed steps. In rev-vdW-DF2's tests of this slab with Cl, CO and an adatom, a finer k-mesh than the energies' moved an energy of adsorption by up to 0.02 eV (0.9%), a wider cell (where the site was the same) by 0.010 eV (0.5%), and more held layers by 0.007 eV (0.4%), where the percentages are of those energies' mean size.", "method": "Plane-wave PAW DFT in our DFT code. rev-vdW-DF2 made the structures and vibrations, from starts that learned potentials proposed, and r²SCAN+rVV10, optB88-vdW and RPBE are single points on those structures. optB88-vdW is close kin to rev-vdW-DF2, so their agreement shows little. RPBE has no dispersion, so it binds large fragments too weakly, to the slab and to each other. A star marks what is adsorbed. Energies are electronic, with no zero-point energy unless they say so. PET-MAD ran with D3 dispersion. The slab is Mo99, with its lowest 45 atoms held, in a cell of 1.67 nm² by 25 Å, with a dipole correction. Its k-mesh is 2×2 shifted for structures and 2×2 shifted for energies, which are extrapolated from a Gaussian smearing of 0.2 eV. Each energy had a search for lower electronic states. rev-vdW-DF2's also tested for a magnet, and the other methods have spin only where it found one. In a bond or a structure the slab's atoms are marked (s) and the layer's (l), and z is from the slab's highest atom under the layer alone. Atoms count as bonded within 1.22 times the sum of their covalent radii plus 0.1 Å, and hollows of different stacking aren't told apart. Wavenumbers are with the slab held still, so by the reduced mass the stretch of a bond to one of its atoms is too low, by up to about half where that atom is much the lighter. The layer is held still too, so the stretch of a heavy atom's bond to one of its light atoms can be several times too low. The layer's copies are spectators, and whatever the equation names is added to them. Every structure has that same count, which stay whole on the slab but are arranged anew, and its energy is taken against the layer alone, as its own search arranged it, which needn't be the lowest way. What is added can squeeze the spectators into the rest of a small cell, which can cost more than on a wide face at this coverage. Only a metal atom that is added, bare or in a complex, may bond to spectators, and not if one of its ligands is their like. Any other bond to one counts as another species, and so as another step. Whether such a layer would form, or last at a process's temperature, isn't tested here.", "the_layer_alone_in_rev-vdW-DF2": {"copies_by_their_bonds": {"N to 3 Mo": 4, "N to 2 Mo": 1}}, "known_errors": ["Against 9 binding energies of H, O and small molecules on Ru, Rh and Ir, derived from measurements, the mean absolute error was 0.33 eV (29% of the mean size) in rev-vdW-DF2, 0.49 (43%) in r²SCAN+rVV10, 0.33 (29%) in optB88-vdW and 0.29 (25%) in RPBE. In rev-vdW-DF2, all of them were too strong. RPBE's error is mostly that of NH₃ and two alkanes, which it binds too weakly or not at all. In rev-vdW-DF2, 7 differences between them of over 0.2 eV (0.61 on average) were 25% off, and 100% had the right sign. So rev-vdW-DF2 missed our pass mark (0.2 eV and 25%, with differences under 50% off and 85% right in sign). Trends between faces are barely tested. No measured case had a halogen, a precursor or a large ligand, or was on Mo or a compound.", "That check is of clean faces. Among spectators only two values were checked, water's binding among O on Ru and CO's barrier to burning among O on Rh (with 0.44 of a layer, against the measured 0.5), and the mean absolute error was 0.18 eV (20% of the mean size) in rev-vdW-DF2, 0.33 (37%) in r²SCAN+rVV10, 0.18 (21%) in optB88-vdW and 0.27 (30%) in RPBE. These are too few for a pass.", "A lower arrangement may exist. A fragment that is no step's reactant has seldom had such a start.", "Of 161 random states and tops on covered faces, a search twice as long from another seed found one lower by over 0.1 eV for 29 (18%), by 1.12 eV at most, and only a higher one for 25. It found one for 1 of the 2 that had none.", "In 14 random cases with no spin in the narrower cells, VASP's r²SCAN+rVV10 gave the saddles' heights over their two ends within 0.008 eV of this program's on average (1.0% of their mean size), and 0.04 eV at worst."], "search": "The learned potential PET-MAD relaxed 65 starts, and then 48 changes to the lowest. Some were set aside, as a spectator broke up (7 starts). Another learned potential relaxed the lowest again. DFT relaxed 3 of the proposed structures.", "reaction": "NH3(g) → NH2* + 0.5 H2(g)", "its_energy_eV": {"covered": {"rev-vdW-DF2": -1.52, "r²SCAN+rVV10": -1.68, "optB88-vdW": -1.55, "RPBE": -0.93, "range": "0.75 eV, 53% of their mean size (0.16 eV without RPBE)", "signs": "agree"}, "clean": {"rev-vdW-DF2": -1.72, "r²SCAN+rVV10": -1.87, "optB88-vdW": -1.75, "RPBE": -1.31}}, "rise_from_the_clean_face_eV": {"rev-vdW-DF2": 0.2, "r²SCAN+rVV10": 0.18, "optB88-vdW": 0.2, "RPBE": 0.38, "range": "0.20 eV, 83% of their mean size (0.02 eV without RPBE)", "signs": "agree"}, "in_rev-vdW-DF2": {"bonded": "N to 2 Mo", "bonded_on_the_clean_face": "N to 2 Mo", "bonds_to_the_slab_Å": {"N1–Mo(s)": [2.14, 2.17]}, "own_bonds_Å": {"N1–H2": 1.02, "N1–H3": 1.02}, "bader_charge_e": -0.51, "bader_charges_e": {"N1": -1.21, "H2": 0.36, "H3": 0.34}, "work_function_eV": {"the_layer_alone": 3.45, "with_it": 3.33}, "wavenumbers_cm-1": "185 312 480 559 633 650 1475 3352 3430", "to_the_nearest_spectators_Å": ["H3–H(l) 2.01", "H2–H(l) 2.12", "H3–H(l) 2.19"], "structure_Å": "N1 0.00 0.00 1.60; H2 -0.47 0.87 1.88; H3 0.23 -0.52 2.45; Mo(s) -0.93 -1.02 -0.04; Mo(s) 1.42 0.23 -0.02; H(l) 1.94 -1.27 3.20; H(l) 0.15 2.89 1.72; H(l) 0.79 -2.61 2.12"}, "notes": ["Some of the clean face's values are from a cell of another width."], "run_times": ["a search for a fragment's layers with the learned potential PET-MAD (225 atoms): 6,111 s on 16 vCPUs (AMD EPYC).", "anneals by molecular dynamics, and relaxations with a learned potential, and not DFT (169 atoms): 160 s on one shared H100.", "relaxations with a learned potential, and not DFT, 2 runs (169 to 172 atoms): 2 s each on one shared H100.", "rev-vdW-DF2 relaxation of a slab in our DFT code, 8 runs (169 to 172 atoms): 235 to 823 s each on 16 vCPUs (AMD EPYC, Intel Xeon).", "rev-vdW-DF2 single point on a slab in our DFT code, with a search for lower electronic states, 4 runs (169 to 172 atoms): 108 to 1,796 s each on 16 vCPUs (Intel Xeon).", "a search for a fragment's poses with the learned potential PET-MAD (102 atoms): 93 s on 16 vCPUs (Intel Xeon).", "a search for a fragment's poses among spectators with the learned potential PET-MAD (172 atoms): 895 s on 16 vCPUs (Intel Xeon).", "r²SCAN+rVV10 single point on a slab in our DFT code, with a search for lower electronic states, 2 runs (169 to 172 atoms): 307 to 496 s each on 16 vCPUs (AMD EPYC, Intel Xeon).", "optB88-vdW single point on a slab in our DFT code, with a search for lower electronic states, 2 runs (169 to 172 atoms): 73 to 104 s each on 16 vCPUs (AMD EPYC, Intel Xeon).", "RPBE single point on a slab in our DFT code, with a search for lower electronic states, 2 runs (169 to 172 atoms): 79 to 110 s each on 16 vCPUs (AMD EPYC, Intel Xeon).", "rev-vdW-DF2 force constants of an adsorbate by finite differences in our DFT code (172 atoms): 544 s on 16 vCPUs (AMD EPYC)."]}